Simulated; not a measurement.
{"formula": "FeCo6Ge3", "space_group": "P2_1/m", "property": "Bader charges", "method": {"name": "r²SCAN, with Bader's analysis of the density", "program": "our DFT code", "known_error": "In our tests on over 100 crystals, our DFT code's and VASP's mean charges of an element differed by 0.01 e in the median, and by about 0.3 e at most, in perchlorates, where our DFT code's match a calculation with all the electrons."}, "notes": ["Sites are numbered by element in the order of the structure's list, and are given only where an element's atoms differ by 0.05 e or more.", "A Bader charge is not an oxidation state: in a salt it's usually smaller, and in an alloy it also counts how the atoms share the space.", "Our own script averages the atoms' charges, and gives any maximum of the density on a bond between two like atoms of a non-metal or metalloid to those atoms.", "Electrons between the atoms, as in an electride, count as an atom's unless the density has a maximum there.", "The remaining notes are on the crystal's structure and ground state.", "r²SCAN puts the magnetic metals Cr, Fe and Co too low in energy beside many of their compounds, so one that has been made can seem unstable, most of all where that element is among its competing phases.", "r²SCAN can give a metal moments that are too large, or that the real one lacks, and can choose the wrong order."], "caution": "The crystal's structure or ground state is in some doubt; see the notes after the results.", "structure": {"cell": {"a": 7.001, "b": 4.075, "c": 8.632, "beta": 107.9}, "sites": [["Fe", "2e", 0.0521, 0.25, 0.4022], ["Co", "2e", 0.1435, 0.25, 0.7021], ["Co", "2e", 0.3486, 0.25, 0.304], ["Co", "2e", 0.5474, 0.25, 0.9042], ["Co", "2e", 0.7534, 0.25, 0.4981], ["Co", "2e", 0.8452, 0.25, 0.7969], ["Co", "2e", 0.9506, 0.25, 0.104], ["Ge", "2e", 0.2354, 0.25, 0.0063], ["Ge", "2e", 0.4548, 0.25, 0.6059], ["Ge", "2e", 0.6569, 0.25, 0.2009]], "relaxed_in": "r²SCAN", "starting_structure": "a calculated one from the Alexandria database"}, "values": {"mean_charges_e": {"Fe": 0.39, "Co": -0.07, "Ge": 0.02}, "charges_of_unlike_sites_e": {"Co1": -0.13, "Co2": -0.12, "Co3": -0.11, "Co4": -0.14, "Co5": 0.16, "Co6": -0.11}, "mean_basin_volumes_Å3": {"Fe": 10.6, "Co": 11.2, "Ge": 13.1}}, "ground_state": {"method": "r²SCAN", "program": "our DFT code", "energy_above_hull_meV_per_atom": 123, "magnetic_order": "ferromagnetic"}, "notes_on_the_results": {"notes": ["The remaining notes are on the crystal's structure and ground state.", "The crystal's relaxation moved far from the starting structure."]}, "run_times": {"this_property": ["Our DFT code, r²SCAN single point with Bader charges (20 atoms, 360 k-points, spin-polarised): 16 min on 32 vCPUs (Intel Xeon)."]}}